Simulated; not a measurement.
{"material": "amorphous SiO₂/largely crystalline HfO₂ with an oxide layer of 75% Sn and 25% Ca", "family": "dipole layers between amorphous silica and largely crystalline hafnia", "design": {"dopant": "Ca", "codopant": "Sn", "share": 75}, "added_cations_1e14_per_cm2": {"Ca": 1.81, "Sn": 5.44}, "method": "Learned potentials made this structure. NEP89 quenched the two films, and PET-MAD relaxed them, and then, with every mass set to 25 u, melted the middle of the stack at 5000 K, held it at 3200 K for 4.5 ps, cooled it to 1400 K in 9 ps and then to 100 K, and relaxed it. r²SCAN at 500 eV (PAW, Γ point, dipole correction) then relaxed it for up to 12 steps, towards 0.12 eV/Å. Atoms tagged 0 stayed where the potentials put them, and those tagged 2 moved as one body. The undoped stacks' and crystalline oxides' values were calculated beforehand in the DFT code, with the same PAW files. A threshold shift is the vacuum step of a blank, which is the same stack with a layer of HfO₂, less this stack's.", "check_against_measurements": "This method missed its check: for six elements, differences between mean shifts were 0.32 V off, where 0.25 was allowed and predicting no change gives 0.44. That supports a large change's direction, and not its size. The other quantities are unchecked. No measured shift was compared for Ca. No measured shift was compared for Sn.", "limits": "There is no silicon channel, gate metal or fixed charge, and the layer was put at the interface by hand. The potentials have no explicit long-range electrostatics. PET-MAD's energies favour large dipoles more than r²SCAN's do, so it probably exaggerates differences between layers. The slab's free faces can set its gap. The melt's height is fixed by an assumed volume for each oxide, which the added thickness mostly repeats.", "note": "This is one small glass. Its step scatters from glass to glass by 0.6 to 1.2 V, depending on the layer, so only the mean of many is a prediction. A state's shares are as the DFT code divides it among the atoms, and another division would give other shares.", "zero_of_the_shifts": "The blank only adds HfO₂ to HfO₂, which should shift nothing, yet its vacuum step lies 0.26 ± 0.05 V from that of the stack with no layer, for an unknown cause. So the zero of these shifts is unsure by about that much, and those from the blank were mostly more negative than the measured ones. This layer's mean shift is negative from the blank and positive from the stack with no layer, so the calculation doesn't show which way it moves a threshold.", "threshold_shift_of_all_cells_V": {"mean": -0.205, "standard_error": 0.081, "cells": 120, "mean_from_the_stack_with_no_layer": 0.043}, "r2SCAN": {"vacuum_step_hafnia_less_silica_eV": -2.099, "slab_gap_eV": 3.158, "highest_filled_state_shares": {"O": 0.96, "Si": 0.01, "Hf": 0.01, "Sn": 0.01, "Ca": 0.01}, "lowest_empty_state_shares": {"O": 0.59, "Si": 0.03, "Hf": 0.07, "Sn": 0.3, "Ca": 0.02}, "threshold_shift_V": 0.203, "largest_force_left_eV_per_angstrom": 0.106, "dopants": {"Ca": {"effective_coordination_number": 5.61, "oxygen_bond_angstrom": 2.382, "share_of_its_oxygens_on_Si": 0.17, "share_of_its_oxygens_on_Hf": 0.58}, "Sn": {"effective_coordination_number": 5.19, "oxygen_bond_angstrom": 2.031, "share_of_its_oxygens_on_Si": 0.38, "share_of_its_oxygens_on_Hf": 0.5}}, "Si_O_Si_bridges": 39, "oxygens_on_one_Si": 17, "O_O_bonds": 0}, "structure_from_the_learned_potentials": {"cell_angstrom": [10.5, 10.5, 29.0], "elements": "O O O O Si Si O Si Si Si Si O O Si O O O O Si O O O Si O O O Si Si O Si Si Si Si O O O O Si O O O Si O Si O O O O Si O O O O O O Si Si O Si O O O O O Si O O O O Si O O Hf O O O O O O O O O O O O O O Hf O Hf O Hf O O Hf O O O O O Hf Hf O Hf O O O O O Hf O Hf Hf Hf O Hf O Hf O Hf O O O O O O Hf Hf Hf O Hf O O O Hf Hf Hf O O O O Hf Hf O Sn O O O Sn O O O Sn O O O O Sn Ca Sn O Ca O O O Sn", "tags": "1110011010111111010010010010010001010111011110111000001101001110101001011121111211222112221122121211212122222221122212121212111222121121211211121111111111111111111111", "positions_angstrom": [[1.491, 3.349, 10.682], [2.862, 7.643, 18.177], [3.25, 1.792, 15.263], [1.158, 9.436, 7.187], [10.282, 9.322, 7.993], [7.241, 7.57, 11.471], [4.038, 9.799, 13.066], [3.871, 9.848, 6.501], [0.706, 2.517, 11.838], [7.702, 5.45, 6.453], [3.798, 0.185, 9.39], [5.916, 8.189, 12.22], [1.502, 5.978, 10.877], [7.957, 10.261, 11.64], [2.418, 0.247, 10.206], [9.71, 3.123, 12.053], [6.388, 6.367, 6.253], [0.35, 1.042, 11.308], [8.786, 3.986, 8.846], [4.925, 8.612, 6.331], [10.23, 4.604, 9.251], [4.45, 1.598, 8.823], [5.206, 7.167, 7.014], [8.728, 9.942, 13.001], [5.641, 7.363, 8.579], [8.546, 9.056, 5.413], [5.263, 5.788, 15.407], [4.771, 2.083, 7.309], [7.656, 3.997, 5.718], [1.236, 4.741, 9.862], [1.164, 9.407, 5.575], [3.706, 4.853, 7.909], [9.131, 0.048, 5.816], [4.904, 4.892, 9.035], [3.899, 6.18, 6.974], [7.961, 3.555, 10.156], [9.299, 10.493, 7.446], [8.317, 2.627, 11.419], [6.335, 0.243, 12.122], [3.184, 4.84, 12.532], [9.624, 7.906, 7.533], [0.993, 10.193, 10.734], [4.051, 6.671, 10.71], [5.952, 1.704, 13.024], [4.776, 9.852, 10.383], [0.422, 7.996, 5.167], [4.547, 2.328, 12.688], [6.698, 6.322, 10.606], [5.304, 6.294, 9.769], [3.931, 3.467, 7.078], [6.352, 2.299, 7.177], [4.395, 0.877, 6.266], [0.125, 0.099, 5.11], [2.744, 9.601, 5.316], [8.332, 1.095, 10.837], [10.0, 7.314, 16.415], [9.46, 7.758, 5.897], [0.966, 9.142, 11.951], [7.792, 2.586, 6.524], [8.871, 6.288, 5.677], [6.264, 3.974, 19.148], [7.198, 2.655, 12.591], [7.781, 8.944, 10.71], [8.246, 1.367, 5.534], [5.102, 9.548, 11.931], [8.867, 2.793, 7.735], [1.524, 2.422, 13.23], [2.251, 5.004, 8.608], [7.91, 5.144, 8.058], [2.872, 6.229, 11.787], [3.472, 9.816, 8.089], [0.101, 9.529, 9.55], [2.115, 2.551, 18.436], [0.803, 6.313, 16.497], [1.487, 9.511, 23.888], [6.114, 1.116, 14.488], [0.419, 9.547, 19.685], [9.68, 2.52, 15.9], [0.377, 6.229, 19.484], [6.73, 6.013, 23.89], [3.143, 9.561, 20.281], [1.534, 3.793, 15.501], [1.802, 7.761, 22.071], [9.545, 9.516, 23.838], [9.541, 6.02, 23.845], [8.424, 9.609, 20.269], [0.653, 2.35, 19.858], [5.582, 0.764, 23.459], [4.332, 4.271, 21.878], [8.174, 6.017, 22.368], [6.327, 0.992, 19.398], [4.099, 7.783, 19.728], [4.332, 0.764, 21.873], [7.057, 4.266, 22.075], [9.834, 4.257, 19.738], [7.056, 0.765, 22.074], [7.855, 7.787, 18.567], [4.288, 6.023, 23.836], [8.466, 5.839, 20.18], [5.367, 9.219, 19.174], [5.586, 4.265, 23.462], [4.438, 0.568, 19.768], [7.056, 7.765, 22.077], [4.489, 4.478, 19.785], [1.805, 0.764, 22.07], [9.584, 0.765, 21.884], [9.544, 2.515, 23.839], [6.73, 9.515, 23.89], [1.802, 4.267, 22.065], [2.92, 9.513, 22.354], [4.289, 9.516, 23.828], [9.904, 0.716, 19.807], [9.67, 7.937, 19.644], [0.339, 0.763, 23.466], [9.583, 4.267, 21.885], [5.581, 7.764, 23.463], [3.034, 5.966, 20.223], [0.34, 4.264, 23.466], [9.51, 4.879, 14.362], [0.337, 7.762, 23.469], [3.442, 2.52, 20.156], [1.486, 6.01, 23.889], [6.009, 5.732, 16.842], [1.486, 2.517, 23.882], [6.591, 10.066, 16.663], [3.257, 4.325, 18.182], [3.36, 3.441, 13.898], [2.922, 6.015, 22.357], [8.172, 9.515, 22.367], [4.289, 2.516, 23.827], [1.906, 5.907, 18.206], [6.73, 2.515, 23.886], [1.522, 8.751, 14.995], [3.741, 1.118, 17.993], [8.174, 2.515, 22.365], [7.217, 5.826, 18.358], [2.921, 2.516, 22.352], [5.506, 6.31, 19.509], [8.546, 2.583, 20.202], [9.584, 7.762, 21.884], [10.393, 0.361, 14.786], [10.149, 4.363, 16.164], [7.17, 9.717, 18.47], [4.331, 7.763, 21.875], [0.076, 9.255, 13.69], [1.203, 1.221, 17.293], [0.708, 4.117, 18.12], [6.38, 2.227, 16.756], [8.288, 6.326, 14.22], [9.529, 7.886, 14.907], [6.375, 6.312, 14.318], [4.726, 4.332, 14.98], [3.402, 8.419, 14.421], [3.858, 9.651, 15.969], [8.772, 6.222, 16.587], [2.724, 7.381, 12.861], [8.614, 4.135, 18.046], [4.92, 0.842, 16.155], [1.89, 9.523, 17.253], [7.36, 2.454, 18.441], [4.046, 6.841, 15.416], [8.184, 0.899, 15.526], [8.663, 0.79, 18.173], [10.198, 8.399, 17.564], [8.43, 7.072, 12.413], [1.107, 1.819, 15.316]]}, "structure_after_r2SCAN": {"cell_angstrom": [10.5, 10.5, 29.0], "elements": "O O O O Si Si O Si Si Si Si O O Si O O O O Si O O O Si O O O Si Si O Si Si Si Si O O O O Si O O O Si O Si O O O O Si O O O O O O Si Si O Si O O O O O Si O O O O Si O O Hf O O O O O O O O O O O O O O Hf O Hf O Hf O O Hf O O O O O Hf Hf O Hf O O O O O Hf O Hf Hf Hf O Hf O Hf O Hf O O O O O O Hf Hf Hf O Hf O O O Hf Hf Hf O O O O Hf Hf O Sn O O O Sn O O O Sn O O O O Sn Ca Sn O Ca O O O Sn", "tags": "1110011010111111010010010010010001010111011110111000001101001110101001011121111211222112221122121211212122222221122212121212111222121121211211121111111111111111111111", "positions_angstrom": [[1.525, 3.376, 10.672], [3.034, 7.846, 18.121], [3.332, 1.88, 15.231], [1.158, 9.436, 7.187], [10.282, 9.322, 7.993], [7.227, 7.621, 11.482], [4.043, 9.893, 13.053], [3.871, 9.848, 6.501], [0.749, 2.575, 11.848], [7.702, 5.45, 6.453], [3.798, 0.194, 9.379], [5.921, 8.26, 12.254], [1.495, 6.006, 10.886], [7.968, 10.31, 11.638], [2.415, 0.291, 10.182], [9.748, 3.179, 12.034], [6.388, 6.367, 6.253], [0.409, 1.07, 11.391], [8.786, 3.986, 8.846], [4.925, 8.612, 6.331], [10.23, 4.603, 9.262], [4.45, 1.598, 8.823], [5.206, 7.167, 7.014], [8.737, 10.032, 13.012], [5.641, 7.363, 8.579], [8.546, 9.056, 5.413], [5.357, 5.902, 15.392], [4.771, 2.083, 7.309], [7.656, 3.997, 5.718], [1.238, 4.768, 9.861], [1.164, 9.407, 5.575], [3.706, 4.853, 7.909], [9.131, 0.048, 5.816], [4.888, 4.91, 9.055], [3.899, 6.18, 6.974], [7.952, 3.575, 10.155], [9.299, 10.493, 7.446], [8.362, 2.659, 11.407], [6.342, 0.313, 12.084], [3.224, 4.92, 12.519], [9.624, 7.906, 7.533], [1.003, 10.234, 10.723], [4.024, 6.742, 10.69], [5.985, 1.768, 12.984], [4.77, 9.868, 10.379], [0.422, 7.996, 5.167], [4.596, 2.431, 12.672], [6.663, 6.368, 10.64], [5.284, 6.321, 9.777], [3.931, 3.467, 7.078], [6.352, 2.299, 7.177], [4.395, 0.877, 6.266], [0.125, 0.099, 5.11], [2.744, 9.601, 5.316], [8.384, 1.129, 10.83], [10.168, 7.488, 16.338], [9.46, 7.758, 5.897], [0.968, 9.155, 11.922], [7.792, 2.586, 6.524], [8.871, 6.288, 5.677], [6.472, 4.179, 19.101], [7.259, 2.692, 12.592], [7.769, 8.993, 10.718], [8.246, 1.367, 5.534], [5.11, 9.613, 11.925], [8.867, 2.793, 7.735], [1.571, 2.556, 13.243], [2.251, 5.004, 8.608], [7.91, 5.144, 8.058], [2.865, 6.303, 11.782], [3.472, 9.816, 8.089], [0.094, 9.58, 9.549], [2.3, 2.76, 18.363], [0.957, 6.477, 16.428], [1.73, 9.734, 23.817], [6.167, 1.184, 14.445], [0.621, 9.761, 19.576], [9.792, 2.689, 15.877], [0.576, 6.451, 19.418], [6.972, 6.236, 23.82], [3.346, 9.775, 20.217], [1.671, 3.914, 15.528], [2.044, 7.984, 22.0], [9.787, 9.739, 23.767], [9.784, 6.243, 23.774], [8.648, 9.831, 20.196], [0.873, 2.555, 19.818], [5.825, 0.986, 23.388], [4.574, 4.494, 21.807], [8.416, 6.24, 22.298], [6.523, 1.21, 19.356], [4.287, 8.001, 19.653], [4.574, 0.986, 21.802], [7.3, 4.488, 22.004], [10.029, 4.47, 19.68], [7.299, 0.988, 22.004], [8.03, 7.996, 18.526], [4.53, 6.246, 23.765], [8.671, 6.045, 20.108], [5.558, 9.441, 19.126], [5.828, 4.488, 23.392], [4.636, 0.787, 19.708], [7.298, 7.988, 22.006], [4.685, 4.693, 19.703], [2.047, 0.986, 22.0], [9.826, 0.988, 21.814], [9.786, 2.738, 23.769], [6.973, 9.738, 23.82], [2.045, 4.49, 21.994], [3.162, 9.736, 22.284], [4.531, 9.739, 23.757], [10.109, 0.934, 19.714], [9.866, 8.151, 19.565], [0.582, 0.986, 23.395], [9.826, 4.49, 21.815], [5.824, 7.987, 23.392], [3.24, 6.178, 20.154], [0.582, 4.487, 23.395], [9.62, 5.026, 14.339], [0.58, 7.985, 23.398], [3.65, 2.741, 20.086], [1.728, 6.233, 23.818], [6.155, 5.887, 16.804], [1.729, 2.74, 23.811], [6.726, 10.217, 16.621], [3.449, 4.534, 18.112], [3.433, 3.555, 13.894], [3.165, 6.238, 22.286], [8.414, 9.738, 22.296], [4.532, 2.739, 23.756], [2.096, 6.109, 18.127], [6.973, 2.738, 23.816], [1.585, 8.941, 14.987], [3.916, 1.324, 17.938], [8.416, 2.738, 22.294], [7.398, 6.038, 18.292], [3.164, 2.739, 22.282], [5.697, 6.526, 19.436], [8.757, 2.788, 20.126], [9.827, 7.985, 21.814], [10.457, 0.541, 14.709], [10.274, 4.527, 16.141], [7.354, 9.921, 18.414], [4.574, 7.986, 21.804], [0.133, 9.411, 13.658], [1.324, 1.403, 17.296], [0.892, 4.325, 18.089], [6.524, 2.376, 16.69], [8.378, 6.459, 14.218], [9.633, 8.022, 14.843], [6.47, 6.36, 14.279], [4.777, 4.451, 15.004], [3.447, 8.523, 14.417], [3.976, 9.759, 15.954], [8.926, 6.408, 16.554], [2.74, 7.444, 12.882], [8.8, 4.324, 17.978], [5.026, 0.958, 16.114], [2.016, 9.708, 17.255], [7.537, 2.652, 18.351], [4.152, 6.972, 15.414], [8.263, 1.09, 15.436], [8.834, 0.992, 18.095], [10.355, 8.578, 17.484], [8.445, 7.137, 12.396], [1.199, 1.948, 15.301]]}, "run_times": ["melt and quench of 2 cells with the learned potential PET-MAD, 64 runs (166 atoms): 2,030 to 5,473 s each on 4 vCPUs (AMD EPYC, Intel Xeon).", "r²SCAN relaxation, 126 runs (166 atoms): 122 to 878 s each on 16 vCPUs (AMD EPYC, Intel Xeon).", "HSE06 single point, 4 runs (166 atoms): 543 to 712 s each on 16 vCPUs (AMD EPYC, Intel Xeon)."]}